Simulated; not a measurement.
{"material": "amorphous SiO₂/largely crystalline HfO₂ with an oxide layer of 50% Ca and 50% Zr", "family": "dipole layers between amorphous silica and largely crystalline hafnia", "design": {"dopant": "Zr", "codopant": "Ca", "share": 50}, "added_cations_1e14_per_cm2": {"Ca": 3.63, "Zr": 3.63}, "method": "Learned potentials made this structure. NEP89 quenched the two films, and PET-MAD relaxed them, and then, with every mass set to 25 u, melted the middle of the stack at 5000 K, held it at 3200 K for 4.5 ps, cooled it to 1400 K in 9 ps and then to 100 K, and relaxed it. r²SCAN at 500 eV (PAW, Γ point, dipole correction) then relaxed it for up to 12 steps, towards 0.12 eV/Å. Atoms tagged 0 stayed where the potentials put them, and those tagged 2 moved as one body. The undoped stacks' and crystalline oxides' values were calculated beforehand in the DFT code, with the same PAW files. A threshold shift is the vacuum step of a blank, which is the same stack with a layer of HfO₂, less this stack's.", "check_against_measurements": "This method missed its check: for six elements, differences between mean shifts were 0.32 V off, where 0.25 was allowed and predicting no change gives 0.44. That supports a large change's direction, and not its size. The other quantities are unchecked. No measured shift was compared for Ca. No measured shift was compared for Zr.", "limits": "There is no silicon channel, gate metal or fixed charge, and the layer was put at the interface by hand. The potentials have no explicit long-range electrostatics. PET-MAD's energies favour large dipoles more than r²SCAN's do, so it probably exaggerates differences between layers. The slab's free faces can set its gap. The melt's height is fixed by an assumed volume for each oxide, which the added thickness mostly repeats.", "note": "This is one small glass. Its step scatters from glass to glass by 0.6 to 1.2 V, depending on the layer, so only the mean of many is a prediction. A state's shares are as the DFT code divides it among the atoms, and another division would give other shares.", "zero_of_the_shifts": "The blank only adds HfO₂ to HfO₂, which should shift nothing, yet its vacuum step lies 0.26 ± 0.05 V from that of the stack with no layer, for an unknown cause. So the zero of these shifts is unsure by about that much, and those from the blank were mostly more negative than the measured ones.", "threshold_shift_of_all_cells_V": {"mean": -0.482, "standard_error": 0.075, "cells": 127, "mean_from_the_stack_with_no_layer": -0.213}, "r2SCAN": {"vacuum_step_hafnia_less_silica_eV": -1.544, "slab_gap_eV": 3.98, "highest_filled_state_shares": {"Si": 0.04, "O": 0.94, "Hf": 0.0, "Ca": 0.02, "Zr": 0.0}, "lowest_empty_state_shares": {"Si": 0.0, "O": 0.39, "Hf": 0.6, "Ca": 0.0, "Zr": 0.0}, "threshold_shift_V": -0.538, "largest_force_left_eV_per_angstrom": 0.1, "dopants": {"Ca": {"effective_coordination_number": 4.58, "oxygen_bond_angstrom": 2.345, "share_of_its_oxygens_on_Si": 0.58, "share_of_its_oxygens_on_Hf": 0.37}, "Zr": {"effective_coordination_number": 5.07, "oxygen_bond_angstrom": 2.063, "share_of_its_oxygens_on_Si": 0.33, "share_of_its_oxygens_on_Hf": 0.61}}, "Si_O_Si_bridges": 42, "oxygens_on_one_Si": 12, "O_O_bonds": 0}, "structure_from_the_learned_potentials": {"cell_angstrom": [10.5, 10.5, 29.0], "elements": "Si Si Si O O Si O Si O O O O O Si O Si O Si O O O Si O O Si O O O O O Si Si Si O Si Si O Si O O O O Si O Si O O O O O Si Si O O O Si Si O O O Si O O Si O O O O O O O O Hf O O O Hf O O O O O O O O O O O Hf Hf O O O O Hf O Hf Hf Hf Hf Hf O O O O Hf O Hf O Hf Hf O O O O Hf O O Hf O Hf Hf Hf O O Hf Hf O Hf Hf O O O O Hf O O O O O O O O O Ca O Zr O O Ca O O Zr Ca O Zr O O O O O O Ca Zr", "tags": "10000010011110101010001000001111110011000001101000111111111011110110100012221221221222211111122111212121121212221121112221122111221221211122122111111111111111111111", "positions_angstrom": [[4.639, 6.256, 11.726], [4.351, 6.326, 8.862], [2.448, 8.462, 8.014], [2.838, 4.144, 6.174], [7.627, 9.33, 5.316], [5.653, 1.527, 7.763], [5.18, 0.722, 9.067], [7.677, 0.293, 6.01], [6.146, 0.677, 6.444], [9.795, 6.738, 14.015], [8.016, 5.854, 12.52], [3.786, 6.333, 10.371], [4.094, 9.807, 11.026], [7.079, 5.138, 6.116], [7.871, 8.48, 13.36], [1.261, 4.443, 6.423], [2.125, 3.747, 10.472], [0.442, 7.311, 6.364], [5.477, 9.91, 13.347], [1.574, 8.473, 6.63], [0.241, 3.421, 5.622], [9.214, 2.897, 5.939], [7.767, 3.616, 11.087], [8.537, 1.519, 5.28], [8.112, 7.9, 5.946], [5.745, 7.101, 8.704], [7.882, 7.853, 7.567], [10.353, 6.924, 7.815], [10.102, 3.666, 10.105], [0.231, 0.098, 13.712], [0.163, 7.393, 9.393], [7.106, 9.945, 13.702], [7.397, 5.192, 11.217], [0.715, 6.01, 10.103], [7.291, 6.694, 8.556], [4.309, 4.074, 6.852], [7.144, 10.266, 15.304], [8.224, 6.914, 13.724], [3.362, 9.729, 8.362], [4.557, 2.524, 7.164], [8.149, 4.062, 5.554], [8.451, 0.153, 7.428], [8.473, 1.536, 8.296], [9.564, 8.169, 10.214], [3.814, 0.107, 9.637], [7.405, 5.312, 7.708], [1.453, 8.398, 9.282], [3.285, 7.091, 7.928], [7.002, 2.208, 8.366], [9.685, 7.836, 5.512], [7.813, 0.421, 16.641], [9.085, 2.702, 10.844], [7.778, 6.169, 10.001], [3.84, 5.851, 13.047], [8.913, 1.37, 9.873], [0.33, 1.645, 13.204], [4.569, 8.996, 12.347], [7.771, 0.436, 12.697], [9.649, 2.133, 12.227], [4.376, 4.826, 8.287], [2.688, 2.372, 11.143], [5.782, 5.099, 11.515], [4.02, 2.455, 11.994], [0.91, 4.48, 9.655], [0.984, 4.418, 8.043], [2.74, 1.273, 9.934], [1.664, 1.672, 12.261], [9.368, 2.627, 7.536], [7.259, 6.446, 14.92], [7.318, 6.586, 5.382], [1.026, 5.926, 5.786], [5.529, 4.662, 5.926], [4.227, 8.125, 18.164], [3.884, 6.449, 21.898], [6.372, 1.202, 23.657], [3.884, 9.948, 21.9], [6.938, 2.615, 19.135], [6.414, 6.449, 21.7], [1.167, 6.445, 21.721], [5.094, 4.643, 20.117], [6.371, 4.7, 23.654], [3.572, 1.195, 23.718], [4.231, 3.193, 17.7], [8.811, 8.196, 23.72], [1.126, 4.695, 23.677], [6.371, 8.205, 23.65], [9.141, 2.942, 21.906], [7.651, 4.611, 19.735], [6.743, 9.861, 19.54], [10.208, 2.802, 16.268], [7.913, 6.639, 17.881], [10.297, 4.737, 19.984], [5.18, 1.613, 19.818], [6.413, 9.956, 21.696], [2.423, 6.446, 23.301], [8.059, 9.794, 17.81], [6.636, 6.426, 19.662], [0.716, 2.88, 19.428], [10.259, 1.193, 22.201], [1.323, 10.156, 19.583], [7.664, 9.947, 23.285], [1.556, 8.056, 15.298], [1.168, 9.947, 21.72], [2.678, 6.904, 18.494], [4.397, 7.824, 16.125], [2.423, 2.944, 23.3], [0.31, 9.809, 17.895], [10.256, 4.693, 22.203], [0.25, 8.213, 19.976], [7.664, 6.446, 23.288], [2.423, 9.946, 23.301], [9.14, 9.944, 21.904], [5.474, 9.748, 18.019], [7.879, 8.187, 19.812], [6.416, 2.945, 21.698], [3.813, 3.196, 19.623], [9.668, 8.242, 16.253], [7.748, 1.073, 19.876], [7.664, 2.943, 23.287], [3.571, 8.196, 23.717], [5.002, 4.698, 22.181], [9.362, 8.291, 18.283], [8.982, 4.914, 18.235], [1.168, 2.94, 21.718], [3.887, 2.947, 21.902], [1.294, 6.273, 19.608], [3.117, 3.881, 16.189], [5.266, 8.12, 20.058], [5.001, 8.2, 22.179], [5.004, 1.198, 22.181], [4.637, 5.099, 15.504], [1.127, 8.197, 23.678], [8.81, 4.693, 23.718], [9.468, 2.901, 18.255], [10.257, 8.196, 22.203], [5.367, 6.379, 18.131], [10.493, 1.15, 20.126], [1.999, 5.517, 15.5], [1.128, 1.198, 23.678], [8.814, 1.192, 23.719], [2.216, 4.396, 19.618], [9.141, 6.445, 21.908], [3.57, 4.697, 23.716], [3.677, 2.591, 14.911], [3.212, 0.691, 13.867], [2.379, 1.627, 19.358], [3.278, 7.058, 14.757], [9.329, 0.928, 16.146], [7.194, 4.159, 17.282], [3.937, 0.801, 17.512], [0.49, 2.644, 14.446], [5.404, 7.678, 11.917], [6.309, 5.708, 16.49], [9.316, 9.775, 11.64], [9.647, 4.7, 16.193], [0.561, 9.84, 15.747], [1.39, 3.095, 17.256], [6.909, 1.567, 17.326], [2.244, 0.253, 15.904], [2.969, 9.595, 18.742], [10.49, 6.428, 18.0], [3.316, 8.64, 13.296], [4.956, 3.767, 13.424], [0.176, 6.526, 15.747]]}, "structure_after_r2SCAN": {"cell_angstrom": [10.5, 10.5, 29.0], "elements": "Si Si Si O O Si O Si O O O O O Si O Si O Si O O O Si O O Si O O O O O Si Si Si O Si Si O Si O O O O Si O Si O O O O O Si Si O O O Si Si O O O Si O O Si O O O O O O O O Hf O O O Hf O O O O O O O O O O O Hf Hf O O O O Hf O Hf Hf Hf Hf Hf O O O O Hf O Hf O Hf Hf O O O O Hf O O Hf O Hf Hf Hf O O Hf Hf O Hf Hf O O O O Hf O O O O O O O O O Ca O Zr O O Ca O O Zr Ca O Zr O O O O O O Ca Zr", "tags": "10000010011110101010001000001111110011000001101000111111111011110110100012221221221222211111122111212121121212221121112221122111221221211122122111111111111111111111", "positions_angstrom": [[4.664, 6.296, 11.694], [4.351, 6.326, 8.862], [2.448, 8.462, 8.014], [2.838, 4.144, 6.174], [7.627, 9.33, 5.316], [5.653, 1.527, 7.763], [5.186, 0.723, 9.065], [7.677, 0.293, 6.01], [6.146, 0.677, 6.444], [9.811, 6.885, 13.942], [7.978, 5.935, 12.527], [3.776, 6.355, 10.364], [4.085, 9.834, 11.005], [7.079, 5.138, 6.116], [7.878, 8.6, 13.296], [1.261, 4.443, 6.423], [2.129, 3.786, 10.465], [0.442, 7.311, 6.364], [5.496, 9.974, 13.286], [1.574, 8.473, 6.63], [0.241, 3.421, 5.622], [9.214, 2.897, 5.939], [7.81, 3.66, 11.148], [8.537, 1.519, 5.28], [8.112, 7.9, 5.946], [5.745, 7.101, 8.704], [7.882, 7.853, 7.567], [10.353, 6.924, 7.815], [10.096, 3.682, 10.066], [0.288, 0.173, 13.686], [0.156, 7.407, 9.389], [7.121, 10.062, 13.638], [7.419, 5.235, 11.217], [0.696, 6.027, 10.107], [7.291, 6.694, 8.556], [4.309, 4.074, 6.852], [7.149, 10.426, 15.229], [8.232, 7.042, 13.678], [3.362, 9.729, 8.362], [4.557, 2.524, 7.164], [8.149, 4.062, 5.554], [8.451, 0.153, 7.428], [8.473, 1.536, 8.296], [9.566, 8.211, 10.194], [3.808, 0.129, 9.619], [7.405, 5.312, 7.708], [1.457, 8.397, 9.281], [3.285, 7.091, 7.928], [7.002, 2.208, 8.366], [9.685, 7.836, 5.512], [7.84, 0.586, 16.556], [9.1, 2.728, 10.837], [7.82, 6.183, 9.988], [3.883, 5.894, 13.023], [8.91, 1.389, 9.874], [0.407, 1.715, 13.18], [4.599, 9.028, 12.305], [7.778, 0.542, 12.619], [9.729, 2.152, 12.186], [4.376, 4.826, 8.287], [2.74, 2.425, 11.113], [5.797, 5.139, 11.452], [4.103, 2.525, 11.914], [0.907, 4.502, 9.649], [0.984, 4.418, 8.043], [2.745, 1.305, 9.916], [1.757, 1.736, 12.269], [9.368, 2.627, 7.536], [7.286, 6.617, 14.9], [7.318, 6.586, 5.382], [1.026, 5.926, 5.786], [5.529, 4.662, 5.926], [4.279, 8.306, 18.092], [3.946, 6.646, 21.82], [6.433, 1.4, 23.579], [3.946, 10.146, 21.822], [6.982, 2.82, 19.058], [6.476, 6.647, 21.623], [1.229, 6.642, 21.644], [5.142, 4.818, 20.041], [6.432, 4.898, 23.577], [3.634, 1.393, 23.64], [4.252, 3.356, 17.636], [8.873, 8.394, 23.643], [1.188, 4.893, 23.6], [6.433, 8.403, 23.573], [9.203, 3.14, 21.828], [7.699, 4.816, 19.67], [6.782, 10.07, 19.454], [10.21, 2.951, 16.2], [7.952, 6.824, 17.82], [10.34, 4.922, 19.904], [5.226, 1.786, 19.748], [6.475, 10.153, 21.619], [2.485, 6.644, 23.223], [8.1, 9.971, 17.727], [6.697, 6.634, 19.596], [0.754, 3.06, 19.34], [10.32, 1.391, 22.123], [1.37, 10.338, 19.512], [7.726, 10.145, 23.207], [1.607, 8.155, 15.266], [1.23, 10.145, 21.642], [2.711, 7.116, 18.437], [4.471, 7.906, 16.06], [2.485, 3.142, 23.223], [0.356, 9.983, 17.826], [10.318, 4.891, 22.125], [0.298, 8.402, 19.904], [7.726, 6.644, 23.21], [2.485, 10.144, 23.224], [9.202, 10.142, 21.826], [5.525, 9.922, 17.922], [7.934, 8.399, 19.744], [6.478, 3.143, 21.62], [3.848, 3.382, 19.56], [9.707, 8.396, 16.181], [7.798, 1.274, 19.781], [7.726, 3.141, 23.209], [3.633, 8.394, 23.639], [5.064, 4.896, 22.104], [9.401, 8.476, 18.21], [9.014, 5.1, 18.16], [1.23, 3.138, 21.641], [3.948, 3.145, 21.824], [1.33, 6.458, 19.528], [3.129, 3.978, 16.114], [5.317, 8.324, 19.977], [5.063, 8.398, 22.101], [5.066, 1.396, 22.103], [4.647, 5.214, 15.452], [1.189, 8.395, 23.6], [8.872, 4.891, 23.641], [9.492, 3.085, 18.182], [10.319, 8.394, 22.125], [5.399, 6.552, 18.102], [10.544, 1.34, 20.046], [2.006, 5.606, 15.438], [1.19, 1.395, 23.6], [8.876, 1.39, 23.642], [2.255, 4.586, 19.511], [9.203, 6.643, 21.831], [3.632, 4.895, 23.638], [3.715, 2.676, 14.862], [3.317, 0.743, 13.832], [2.423, 1.811, 19.292], [3.32, 7.122, 14.721], [9.349, 1.085, 16.061], [7.195, 4.348, 17.236], [3.977, 0.977, 17.467], [0.532, 2.744, 14.402], [5.439, 7.717, 11.866], [6.293, 5.885, 16.442], [9.336, 9.852, 11.603], [9.664, 4.847, 16.118], [0.634, 9.95, 15.695], [1.407, 3.194, 17.172], [6.956, 1.752, 17.237], [2.336, 0.336, 15.848], [3.031, 9.787, 18.699], [10.532, 6.597, 17.917], [3.361, 8.66, 13.26], [4.986, 3.838, 13.387], [0.199, 6.663, 15.676]]}, "run_times": ["melt and quench of 2 cells with the learned potential PET-MAD, 64 runs (164 atoms): 1,963 to 5,732 s each on 4 vCPUs (AMD EPYC, Intel Xeon).", "r²SCAN relaxation, 127 runs (164 atoms): 104 to 916 s each on 16 vCPUs (AMD EPYC, Intel Xeon).", "HSE06 single point, 4 runs (164 atoms): 477 to 692 s each on 16 vCPUs (AMD EPYC, Intel Xeon)."]}